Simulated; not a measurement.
{"formula": "Ni2Pt3Zn", "space_group": "P4/mmm", "property": "electric field gradients and quadrupole couplings", "method": {"name": "r²SCAN", "program": "our DFT code", "known_error": "These runs use our DFT code's usual PAW data, as the ground state did."}, "notes": ["The gradients are for atoms at rest. Vzz is the tensor's principal value of largest size. A coupling is the size of eQVzz/h, for the isotope's tabulated quadrupole moment Q (Stone, IAEA, INDC(NDS)-0833, 2021). A site's number counts its element's sites in the structure's order.", "Spin–orbit coupling is left out, which can move the gradients at and beside Pt. In our tests it moved some heavy elements' by next to nothing, and Bi's in Bi₂Se₃ by over half.", "The gradients are those of the magnetic state, whose order, uneven filling of the orbitals or slight distortion can give a site a gradient or an asymmetry that the structure's symmetry forbids. Where it makes a site's atoms differ, the largest is given. An NQR line leaves out the hyperfine field of that order, which would split it.", "The remaining notes are on the crystal's structure and ground state.", "r²SCAN can give a metal moments that are too large, or that the real one lacks, and can choose the wrong order."], "caution": "Some of these results are doubtful; see the notes after them.", "values": {"sites": {"Ni": {"Vzz_1e21_V_per_m2": 4.79, "asymmetry": 0.0, "isotope": "61Ni", "quadrupole_coupling_size_MHz": 18.8, "highest_NQR_line_MHz": 9.38}, "Pt1": {"Vzz_1e21_V_per_m2": 3.16, "asymmetry": 0.0, "Vzz_axis": "along c"}, "Pt2": {"Vzz_1e21_V_per_m2": 13.2, "asymmetry": 0.0, "Vzz_axis": "along c"}, "Zn": {"Vzz_1e21_V_per_m2": -3.0, "asymmetry": 0.0, "isotope": "67Zn", "quadrupole_coupling_size_MHz": 8.85, "highest_NQR_line_MHz": 2.66}}}, "structure": {"cell": {"a": 2.758, "c": 10.63}, "sites": [["Ni", "2g", 0, 0, 0.1636], ["Pt", "1c", 0.5, 0.5, 0], ["Pt", "2h", 0.5, 0.5, 0.328], ["Zn", "1b", 0, 0, 0.5]], "relaxed_in": "r²SCAN", "starting_structure": "a calculated one from the Alexandria database"}, "ground_state": {"method": "r²SCAN", "program": "our DFT code", "energy_above_hull_meV_per_atom": 19, "magnetic_order": "ferromagnetic", "kind_of_order_is_decided_in_this_method": false}, "notes_on_the_results": {"notes": ["By Löwdin's projections in our DFT code, Pt1's d orbitals hold 9.03 electrons, and dxy + dx²−y² − (dxz + dyz)/2 − dz² is −0.10, with z along the axis of Vzz; Pt2's d orbitals hold 9.18 electrons, and dxy + dx²−y² − (dxz + dyz)/2 − dz² is −0.10, with z along the axis of Vzz. These counts move charge from anions to cations, so they compare only between sites with like neighbours, and to about 0.03 electron. A positive imbalance makes Vzz more positive, but uneven p orbitals, which aren't counted, often outweigh it.", "The gradient at Pt1 and Pt2 is what is left of large parts that cancel.", "The gradient at Ni is less sure than the known error says. In our repeats of gradients over 0.3 × 10²¹ V/m² that passed our other checks, our DFT code's and VASP's sizes differed by over a quarter at 17 of 48 sites of Ni, against 4% of the sites of most other elements.", "At Ni and Zn, a coarser mesh of k-points may change the gradient by up to a quarter, or by 0.04 × 10²¹ V/m² where it is small.", "We haven't compared a gradient at Pt1 and Pt2 with measurement, so the known error doesn't cover it.", "The remaining notes are on the crystal's structure and ground state.", "The magnetic order is undecided, since the lowest states are too close to rank with confidence."]}, "run_times": {"this_property": ["Our DFT code, r²SCAN single point with electric field gradients (6 atoms, 4,840 k-points, spin-polarised): 96 s on 16 vCPUs (Intel Xeon).", "Our DFT code, r²SCAN single point with electric field gradients on a coarser k-mesh as a check (6 atoms, 2,312 k-points, spin-polarised): 4.2 min on 4 vCPUs (Intel Xeon).", "Our DFT code, r²SCAN single point (6 atoms, 1,296 k-points, spin-polarised): 99 s on 4 vCPUs (AMD EPYC).", "Together these used 49 vCPU-minutes."]}}